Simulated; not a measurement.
{"formula": "ScIrPdZn", "space_group": "F-43m", "property": "Mössbauer parameters", "of": {"nucleus": "193Ir"}, "method": {"name": "r²SCAN", "program": "dft", "known_error": "In our tests its isomer shifts missed 7 measured ones by 0.12 mm/s on average, of a range of 2.5, but none was in an alloy."}, "notes": ["The parameters are for atoms at rest. They are calculated with harder PAW data than usual. Velocities are for the γ ray of 73 keV.", "The isomer shift is against Ir metal, from the density at the nucleus by a straight line that is fitted to the measured shifts of 7 sites. So few sites make the known error itself unsure, and five of them are complex ions, which we calculated in salts of our own choice.", "The line was fitted to shifts from −2.26 to +0.26 mm/s, so one outside that range may be further off.", "The values leave out spin–orbit coupling."], "values": {"sites": {"Ir": {"isomer_shift_mm_per_s": 0.35, "quadrupole_splitting_mm_per_s": 0}}}, "structure": {"cell": {"a": 6.255}, "sites": [["Sc", "4a", 0, 0, 0], ["Ir", "4c", 0.25, 0.25, 0.25], ["Pd", "4d", 0.75, 0.75, 0.75], ["Zn", "4b", 0.5, 0.5, 0.5]], "relaxed_in": "r²SCAN", "starting_structure": "a calculated one from the Alexandria database"}, "ground_state": {"method": "r²SCAN", "program": "dft", "energy_above_hull_meV_per_atom": 94, "magnetic_order": "none"}, "notes_on_the_results": {"notes": ["By Löwdin's projections, Ir's d orbitals hold 8.36 electrons. These counts move charge from anions to cations, so they compare only between sites with like neighbours, and to about 0.03 electron."]}, "run_times": {"this_property": ["r²SCAN single point with electric field gradients, 2 runs (4 atoms, 800 eV cutoff): 51 s (25×25×25 k-mesh) and 69 s (19×19×19 k-mesh) on 4 vCPUs.", "r²SCAN single point (4 atoms, 15×15×15 k-mesh): 26 s on 4 vCPUs (Intel Xeon).", "Together these used 9.7 vCPU-minutes."]}}